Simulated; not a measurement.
{"film": "amorphous Ga₂O₃", "defect": "one added H", "series": "Added H atoms in amorphous Ga₂O₃, from site to site", "method": "Plane-wave PAW DFT in our DFT code, at the one k-point (¼, ¼, ¼) and at the film's own fixed lattice. r²SCAN found the structures, with the middle of a smooth cutoff at 330 eV in the searches and then at 540 eV. HSE06, DD-PBE0 and HISS are single points at those structures, at 510 eV. DD-PBE0 has 1/ε∞ = 0.307 of exact exchange, by the film's calculated ε∞, and HISS is a double range-separated hybrid. An even number of electrons was relaxed without spin, and then tested for a lower magnetic state in r²SCAN, but in the hybrids only at saddles with a narrow gap. \"HSE06, relaxed\" is no single point, but has each structure converged again in HSE06. At each charge DFT relaxed starting structures about the site, and for a full shell that stayed there a learned potential proposed more. The lowest form at the site was taken, which needn't be the lowest in the cell. Where hops were searched, it then settled, step by step, into any lower minimum that it reaches with its electrons kept, either over less than 0.2 eV or, if that minimum is no hop away, by a way no higher than its lowest hop. Values are for the settled form unless they say otherwise. H was searched throughout one sphere, of radius 3.5 Å about an O, so its forms lie at different places. At +1 it's a hydroxyl. At −1 it was searched as H⁻ on metal, and separately as a hydroxyl beside two electrons that metals trap within 4.2 Å of the H, and a level takes the lower of those in each method unless it says otherwise. That second search mostly began by drawing two metals together as the O between them made way. It had no learned potential, hops or settling, so how fast its form arises is unknown, and charge 0 wasn't started from it. A formation energy has the Fermi level at the conduction edge, counts O from ½O₂ and H from ½H₂ at rest, and has Kumagai and Oba's correction for a charge's images. A level (q/q′) is the Fermi level at which those charges tie. Levels are counted from the same method's conduction edge in the perfect cell, with its atoms at rest, so a negative one is in the gap and a positive one in the band. That edge is at Γ, from a 2×2×2 mesh. Electrons that spread over more than a quarter of the atoms are the band's, and give no value. Atoms' shares and charges, lengths and harmonic wavenumbers are r²SCAN's. A free energy adds the ideal gas and three modes for each atom that comes or goes, and no other change in the film's vibrations or edges. To see whether the glass itself had relaxed, each full shell's form was undone, with any missing O put back in the best of up to 25 holes. A form one hop away wasn't, and may include such a gain. It's the end of one of the lowest few hops, and others may end lower. In, Ga and Zn count as bonded to O within 2.65, 2.35 and 2.5 Å, and to H within 2.45, 2.2 and 2.25. A bond to O is broken or made if it passes that by 0.15 Å on both sides. Coordinates are in Å from the O, the vacant site, the H or the middle of two H.", "film's_making": "The film is modelled by 8 cubic, periodic and stoichiometric cells of 180 atoms, with no surface and no hydrogen of their own. A learned potential cooled each from a melt, at 10 K/ps from 1,900 to 700 K, at no pressure. r²SCAN relaxed the cells to zero pressure, though a cube keeps a shear stress of about 1 GPa, and aged them: it put a vacancy (neutral, and +2) or a proton at each O, or a hydride beside each metal atom, relaxed, undid that and relaxed again, and kept any form that was over 0.04 eV lower with no O–O or metal–metal bond. A wider search can still find lower ones. A sputtered or ALD film isn't made so, and its structure may differ.", "known_errors": "At 34 sites r²SCAN's search was repeated with twice the effort and another seed. Of their 60 forms, 49 kept their energy within 0.05 eV. Seven came out lower, by up to 0.4 eV (about 30% of r²SCAN's gap), and four higher, by up to 0.75. Forms in five compositions were relaxed again in cells eight times as large, in r²SCAN at the lower cutoff and with no new search. Some bare vacancies then gave their electrons to the band, and fell by 0.4 to 1.5 eV (30% of r²SCAN's gap or more), so the small cell can hold forms that a film wouldn't. They were all three neutral ones whose filled level lay within 0.3 eV of the conduction edge, three of 13 from there to 0.7, and seven of nine at +1 within 0.6, but none of 13 deeper forms. With electrons kept at the defect, 39 levels moved by 0.05 eV (root mean square; 4% of that gap), and 81 formation energies by 0.06, but 20 others, in which more than five atoms move over 0.5 Å, by 0.18 (15%). At the same structures, 16 r²SCAN levels differed in VASP by 0.04 eV, and 40 formation energies by 0.07 (root mean squares; 3 and 5% of the gap). From each method's conduction edge, 29 levels lay on average 0.57 eV higher in r²SCAN than in the RPA with G₀W₀'s edge, and 0.40 higher in HSE06 (19 and 14% of G₀W₀'s gap). DD-PBE0's and HISS's differed from the RPA's by 2 and 5% of it (root mean squares), though their gaps are 17% wider. Those tests were made before the hydroxyl was searched at −1. With about twice the starts its energy stayed within 0.05 eV at 17 of 24 sites, fell at six, by up to 0.3 eV (about 25% of r²SCAN's gap), and rose at one, by 0.4. A site then also starts from the whole cell's other minima, which lowered about one in eight, by a median of 0.3 eV and up to 1.2. Others may be missed by as much. In cells eight times as large, 20 forms with two electrons trapped beside one H were relaxed again too. Five of the nine whose filled level lay over r²SCAN's conduction edge or within 0.3 eV of it gave them to the band, but none of 11 deeper ones. With their electrons kept, their levels moved by 0.05 eV (root mean square; 3% of r²SCAN's gap). With the hydroxyl, 13 r²SCAN levels differed in VASP by 0.02 eV (2% of the gap), and 11 lay on average 0.57 eV over the RPA's, HSE06's 0.36 over, DD-PBE0's 0.04 under and HISS's 0.06 over (19, 12, 1 and 2% of G₀W₀'s gap). The correction for images puts its whole charge at the H, which by a model of two point charges lowers its level by about 0.02 eV.", "lab_check": "We found no measured thermodynamic level or formation energy of this defect in an amorphous film, so those and their trends with composition are unchecked. r²SCAN and HSE06 make H a shallow donor in crystalline ZnO, In₂O₃ and β-Ga₂O₃, as H or muonium is observed to be, while DD-PBE0 and HISS put its (+1/−1) level 0.3 eV under β-Ga₂O₃'s conduction edge. In dense amorphous InGaZnO₄ each method makes the lowest H⁺ stabler than the lowest H⁻ up to the conduction edge, in all eight cells, and in HSE06 no neutral atom was stable at any of 58 sites, as measured carriers and muons imply. A hydroxyl beside two trapped electrons, which was searched after that check, is stabler than the cell's lowest H⁺ at the edge in one of them in DD-PBE0 and HISS, and in none in r²SCAN or HSE06. With no bar set, H⁻'s filled level there (at the 50 or so sites where it stood out from the valence band) was on average 27% shallower in HSE06 than a measured state that grows with H but may be OH's, and 3 to 6% deeper in HISS and DD-PBE0. Five of hydrogen's harmonic wavenumbers in crystalline ZnO and In₂O₃ were 5.3% from measured ones in r²SCAN (root mean square, with the stretches' anharmonicity taken out), which just misses our bar of 5%. HSE06's gap of amorphous InGaZnO₄ is 21% under measured ones, and DD-PBE0's and HISS's are 8 to 9% over.", "cell": {"atoms": "Ga72 O108", "side_Å": 12.96, "film's_density_g/cm³": 5.26}, "site": "cell 8, site 129, an O that was chosen at random, apart from its cell's others", "cell's_gap_eV": {"r²SCAN": 2.52, "HSE06": 3.67, "DD-PBE0": 4.97, "HISS": 4.71, "HSE06, relaxed": 3.71}, "calculated_static_permittivity_in_the_correction": 11.1, "charges": [{"charge": "+1", "starting_structures": "62, of which 20 went to another place or bonding", "hydrogen_is": "a hydroxyl", "hydrogen": [{"nearest_O_Å": 0.976, "next_O_Å": 1.94, "between_those_O_Å": 2.61, "nearest_O's_metals": "Ga at 1.91 Å (4 O), Ga at 2.05 Å (6 O), Ga at 2.30 Å (6 O)", "Bader_charge_e": 0.6}], "from_the_chosen_site_Å": 2.85, "film's_change": {"furthest_move": "O by 0.29 Å"}, "atoms_within_3.5_Å_xyz": "H 0.00 0.00 0.00; O -0.08 0.44 -0.87; O 1.67 -0.19 0.96; Ga 1.85 1.15 -0.85; Ga -1.88 1.07 -1.01; Ga 1.87 -1.88 0.30; O -0.29 1.29 2.33; Ga 0.49 -1.22 -2.37; O 0.66 -2.47 -1.01; O 2.18 -0.51 -1.71; O -2.85 -0.31 -0.32; O -1.49 2.60 0.00; Ga 1.29 0.37 2.69; Ga -0.07 2.74 1.24; O 1.44 2.67 0.27; O -1.40 -1.16 2.56; O -1.38 -1.11 -2.61; O -2.03 -2.65 0.08; Ga -2.76 -1.33 1.33", "H's_wavenumbers_cm⁻¹": [3543, 1023, 746], "formation_energy_eV": {"r²SCAN": 0.37, "HSE06": 0.61, "DD-PBE0": 1.13, "HISS": 0.95, "HSE06, relaxed": 0.64}, "of_which_the_images'_correction_in_r²SCAN_eV": 0.14, "to_add_for_a_free_energy_eV": {"for its H, against 0.05 bar of H₂": {"100 °C": 0.45}}}, {"charge": "0", "searched_without": "any start from the hydroxyl beside trapped electrons, which with one electron may be a form too, and the lowest", "starting_structures": "2, of which 1 gave electrons to the conduction band", "hydrogen_is": "unbonded H", "hydrogen": [{"nearest_O_Å": 2.382, "Bader_charge_e": -0.02}], "from_the_chosen_site_Å": 4.0, "film's_change": {"furthest_move": "O by 0.57 Å", "move_over_0.5_Å": "1 O", "bonds_made": "1 Ga–O"}, "formation_energy_eV": {"r²SCAN": 2.26, "HSE06": 2.47, "DD-PBE0": 2.49, "HISS": 2.56}}, {"charge": "−1", "searched_as": "H⁻ on metal", "starting_structures": "45, of which 18 went to another place or bonding and 3 gave electrons to the conduction band", "hydrogen_is": "H on metal", "hydrogen": [{"nearest_O_Å": 2.516, "its_metals": "Ga at 1.60 Å (4 O)", "Bader_charge_e": -0.45}], "from_the_chosen_site_Å": 4.41, "film's_change": {"furthest_move": "O by 0.63 Å", "move_over_0.5_Å": "1 O and 1 Ga", "bonds_made": "1 Ga–O"}, "atoms_within_3.5_Å_xyz": "H 0.00 0.00 0.00; Ga 0.62 0.78 -1.25; Ga -2.01 -0.96 0.66; O -1.86 0.71 1.53; O 2.44 0.31 -0.87; O -0.16 -0.31 -2.61; O -1.03 -2.47 0.08; O 0.26 2.61 -0.67; O -2.46 -0.25 -1.11; Ga -0.05 -2.66 -1.48; Ga -0.57 0.40 3.00; Ga 0.25 3.02 1.09; O 1.74 -2.54 -1.08; O 0.36 2.06 2.64; O -1.34 -1.35 2.93", "H's_wavenumbers_cm⁻¹": [1754, 763, 738], "highest_filled_Kohn–Sham_level_with_over_8%_on_H,_where_near_or_over_the_valence_edge_eV": {"r²SCAN": -2.05, "HSE06": -3.01, "DD-PBE0": -4.24, "HISS": -3.87, "HSE06, relaxed": -3.01}, "formation_energy_eV": {"r²SCAN": 0.38, "HSE06": 0.24, "DD-PBE0": -0.29, "HISS": -0.08, "HSE06, relaxed": 0.21}, "of_which_the_images'_correction_in_r²SCAN_eV": 0.12, "to_add_for_a_free_energy_eV": {"for its H, against 0.05 bar of H₂": {"100 °C": 0.32}}}, {"charge": "−1", "searched_as": "a hydroxyl beside two trapped electrons", "starting_structures": "83, of which 30 went to another place or bonding, 6 trapped their charge elsewhere in the film and 1 gave electrons to the conduction band. The structure given was relaxed from a minimum of another search in this cell", "hydrogen_is": "a hydroxyl", "hydrogen": [{"nearest_O_Å": 1.014, "next_O_Å": 1.53, "between_those_O_Å": 2.52, "nearest_O's_metals": "Ga at 1.88 Å (4 O), Ga at 1.94 Å (5 O)", "Bader_charge_e": 0.63}], "trapped_electrons": {"of_the_highest_filled_level": "Ga with 3 O has 21% (and gains 0.76 e), Ga with 3 O has 16% (and gains 0.50 e)", "closest_of_those_metals": "Ga–Ga at 2.35 Å, against 3.08 in the perfect film"}, "from_the_chosen_site_Å": 1.53, "film's_change": {"furthest_move": "O by 2.20 Å", "move_over_0.5_Å": "5 O and 3 Ga", "bonds_broken": "5 Ga–O", "bonds_made": "5 Ga–O"}, "atoms_within_3.5_Å_xyz": "H 0.00 0.00 0.00; O -0.97 -0.10 0.26; O 1.50 -0.21 -0.22; O -0.11 2.21 0.27; Ga -1.63 -0.18 -1.50; Ga -0.82 0.91 1.91; O -0.35 -1.39 -2.00; Ga 1.63 -1.17 1.49; O 0.98 0.49 2.32; Ga 1.52 -1.74 -1.42; Ga 2.56 1.19 -0.81; O -1.61 1.55 -2.19; O 0.27 -2.29 2.16; O -1.94 -0.39 2.66; Ga -1.13 2.96 -1.01; O 2.15 -2.57 0.23; Ga -1.60 -2.24 1.98; O -2.60 -2.20 0.43", "H's_wavenumbers_cm⁻¹": [2745, 1444, 976], "trapped_electrons'_Kohn–Sham_level_eV": {"r²SCAN": -1.82, "HSE06": -2.66, "DD-PBE0": -3.85, "HISS": -3.44, "HSE06, relaxed": -2.67}, "formation_energy_eV": {"r²SCAN": 0.67, "HSE06": 0.49, "DD-PBE0": 0.01, "HISS": 0.3, "HSE06, relaxed": 0.45}, "of_which_the_images'_correction_in_r²SCAN_eV": 0.1, "relaxed_at_+1,_in_r²SCAN_at_the_lower_cutoff": {"over_the_form_given_at_+1_eV": 1.11, "film's_furthest_atom_from_its_first_place_Å": 1.17}}], "level_(+1/−1)_from_the_conduction_edge_eV": {"r²SCAN": 0.01, "HSE06": -0.19, "DD-PBE0": -0.71, "HISS": -0.52, "HSE06, relaxed": -0.21}, "that_level_with_each_form_at_−1_eV": {"searched as H⁻ on metal": {"r²SCAN": 0.01, "HSE06": -0.19, "DD-PBE0": -0.71, "HISS": -0.52, "HSE06, relaxed": -0.21}, "searched as a hydroxyl beside two trapped electrons": {"r²SCAN": 0.15, "HSE06": -0.06, "DD-PBE0": -0.56, "HISS": -0.32, "HSE06, relaxed": -0.09}}, "stable_charge_at_the_conduction_edge,_before_any_hop": {"r²SCAN": "+1", "HSE06": "−1", "DD-PBE0": "−1", "HISS": "−1", "HSE06, relaxed": "−1"}, "those_methods_agree_on_it": false, "notes": ["At charge 0, relaxing in HSE06 led to another structure, with a move of 0.7 Å, so that has no value.", "In the first form at −1, it settled outside the places or the bonding that were searched, and the values are for where it went.", "In the second form at −1, the film doesn't go back once the defect is undone, but in r²SCAN stays 0.93 eV over where it began."], "note_on_the_runs": "A run of rough relaxations has up to four, with the time of all and the steps of the longest.", "run_times": ["rough r²SCAN relaxations of a search, in our DFT code, 34 runs (180 to 181 atoms): 46 to 561 s each on 8 vCPUs (AMD EPYC).", "relaxations with a learned potential, and not DFT, 2 runs (181 atoms): 9 s each on one shared H100.", "r²SCAN relaxation and single point, in our DFT code, 7 runs (180 to 181 atoms): 161 to 375 s each on 8 vCPUs (AMD EPYC).", "single points in HSE06, DD-PBE0, HISS, with the search for lower states, in our DFT code, 4 runs (180 to 181 atoms): 39 to 73 s each on one H200.", "HSE06 relaxation and single point, in our DFT code, 4 runs (180 to 181 atoms): 21 to 37 s each on one H200.", "r²SCAN force constants by finite differences, in our DFT code, 3 runs (181 atoms): 290 to 519 s each on 8 vCPUs (AMD EPYC).", "the molecule H₂ in each method, in our DFT code (2 atoms): 47 s on one H200.", "rough r²SCAN relaxations of a search, in our DFT code, 24 runs (180 to 181 atoms): 132 to 2,119 s each on 4 vCPUs (AMD EPYC, Intel Xeon).", "single points in HSE06, DD-PBE0, HISS, with the search for lower states, in our DFT code (181 atoms): 59 s on one H100.", "HSE06 relaxation and single point, in our DFT code (181 atoms): 32 s on one H100.", "single points in r²SCAN, HSE06, DD-PBE0, HISS, with the search for lower states, in our DFT code (180 atoms): 123 s on one H200.", "single points in HSE06, with the search for lower states, in our DFT code (180 atoms): 40 s on one H200."]}